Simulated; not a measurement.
{"formula": "LaCoH6", "space_group": "R-3m", "property": "spin–orbit splittings at the band edges", "method": {"name": "r²SCAN with spin–orbit coupling", "program": "dft", "known_error": "In our tests on 11 semiconductors with no atom heavier than tellurium, r²SCAN's split-off energies were typically 5% under the measured ones (in Carrier and Wei, arXiv:cond-mat/0403409), while its gaps are usually too narrow, and its spin splittings have had only one test against measurement (Sakano et al., arXiv:1205.3005)."}, "notes": ["The bands, and so the gap, were made self-consistent with spin–orbit coupling, with no atom moved.", "The crystal has an inversion, which with time reversal keeps every level twofold, so no band's spins are split.", "Coordinates of k are in the reciprocal axes of the conventional cell.", "The remaining notes are on the crystal's structure and ground state.", "The gap in r²SCAN is typically 20 to 30% too narrow, by our tests."], "structure": {"cell": {"a": 4.535, "c": 11.36}, "sites": [["La", "3a", 0, 0, 0], ["Co", "3b", 0, 0, 0.5], ["H", "18h", 0.1618, 0.8382, 0.4272]], "relaxed_in": "r²SCAN", "starting_structure": "a calculated one, made by putting other elements into a structure from the Materials Project or the Crystallography Open Database and relaxing it with the learned potential PET-OMat"}, "values": {"r²SCAN_gap_without_the_coupling_eV": 2.12, "r²SCAN_gap_with_the_coupling_eV": 2.11, "valence_top_at": "near k = (0.29, 0.01, 1.13)", "conduction_bottom_at": "zone-boundary point k = (0, 0.5, 1)", "valence_spin_splitting_meV": 0, "valence_spin_splitting_coefficient_α_eV_Å": 0, "conduction_spin_splitting_meV": 0, "conduction_spin_splitting_coefficient_α_eV_Å": 0}, "ground_state": {"method": "r²SCAN", "program": "dft", "energy_above_hull_meV_per_atom": 0, "magnetic_order": "none"}, "notes_on_the_results": {"notes": ["Without the coupling, neither edge is a threefold level that lies clear of the other bands, so no split-off energy is given."]}, "run_times": {"this_property": ["r²SCAN+SOC single point with band energies (8 atoms, 5×5×5 k-mesh, with a search for the band edges over many further k-points): 4 s on 16 vCPUs (AMD EPYC)."]}}